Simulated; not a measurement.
{"material": "amorphous Si₀.₈Zr₀.₂O₂ on monolayer WS₂", "family": "amorphous insulators on monolayer channels", "design": {"channel": "WS2", "host": "Si", "guest": "Zr", "share": 0.2, "nitrogen": 0}, "what": "one periodic stack of amorphous Si₀.₈Zr₀.₂O₂ and monolayer WS₂, with two interfaces", "formula": "W12Zr8H8O84S24Si32", "method": "A stack is periodic, with one perfect trigonal prismatic sheet of 12 formula units between the two faces of a film of the insulator. The film was melted and quenched alone by the learned potential PET-MAD, with every mass set to 25 u, and four hydrogens on each face, which extra anions balance (two H₂O in an oxide). Restraints kept it within 21 Å, the anions apart, and each hydrogen on an anion near its face. That potential, with D3's dispersion, laid the sheet on the film and set the stack's height. Then r²SCAN+rVV10 relaxed its atoms for up to about eight steps at Γ, and r²SCAN at one other k-point lined up the sheet and the film's middle by the potentials at their atoms. The insulator's edges are medians over 6 cells of the glass alone, which PET-MAD quenched and r²SCAN relaxed. They are from PBE0 with 1/ε∞ of exact exchange, in one snapshot of PET-MAD's zero-point and 300 K vibrations. The sheet is cut from the 2H crystal, as r²SCAN+rVV10 relaxes that. Its edges are the free sheet's in HSE06, each moved as spin–orbit coupling moves r²SCAN's. The code is our DFT code, but for the crystal, the spin–orbit shifts and the glass's ε∞, which are VASP's.", "check_against_measurements": {"summary": "This method failed its check, against 20 barriers for holes by photoemission on MoS₂ and WS₂ of one or more layers. A change of insulator was 1.31 eV off (root mean square), where 0.5 was allowed and predicting no change gives 1.28. The values were 1.0 eV off, and the worst, one each of TiO₂ and ZnO, 2.5 eV. Three changes of channel on silica were 0.95 eV off, against 0.57. Six conduction edges by internal photoemission were from 0.4 eV too low to 1.4 eV too high. These figures are from before hydrogen was tethered to the anions in the melt. The channel's gap, which the barrier for electrons subtracts, is unchecked, as are the density, the permittivity and the bonds.", "properties": {}}, "caveats": ["The barriers rest on the dipoles of the film's faces, which the potential and the assumed amount of hydrogen set, and the standard errors leave that out. The potential feels no long-range field, and nothing keeps a film unpolarised. So a stack's barriers are for the film's middle, between faces whose own can differ by 2 eV. An insulator that is grown on a sheet may meet it quite differently, and its screening of the sheet's gap isn't included.", "A stack has a gap if r²SCAN gives it over 0.3 eV at its one k-point. The others are averaged in, and the mean is unsound if they are the majority.", "By our own rule, a cell is partly crystallised if its cations' strongest Bragg peak is over half a perfect crystal's. Glassy ones have 0.15 to 0.4 of it, and some lie between.", "The hybrid's gaps of these glasses can miss those of real films by about 2 eV either way. Silica's is 9.9 eV against a measured 8.9 (Afanas'ev and Stesmans, 2000).", "The quick quench leaves defects in some films, such as molecules of water, or silicon with under four anions."], "against_photoemission": "This very pair wasn't compared. In the check's SiO₂ on monolayer WS₂, the barrier for holes is 0.97 eV above one group's measured value. In the check's SiO₂ on multilayer WS₂, the insulator's conduction edge over the channel's valence edge is 0.59 eV above one group's measured value, and the barrier for holes is 0.85 eV above one group's measured value. This design may miss by another amount.", "this_stack": {"electron_barrier_ev": 1.271, "hole_barrier_ev": 5.62, "r2scan_gap_at_one_k_point_ev": 1.829}, "mean_of_all_stacks": {"electron_barrier_ev": 2.551, "hole_barrier_ev": 4.341, "percent_with_a_gap": 100.0}, "partly_crystallised": false, "strongest_bragg_peak_of_the_cations": 0.289, "closest_pair_across_without_hydrogen": {"atoms": "S–O", "angstrom": 2.87}, "hydrogens_on_no_anion": 0, "quench_ps": 14.1, "structure_from_learned_potential": {"lattice_angstrom": [[10.97, 0.0, 0.0], [-5.485, 9.5, 0.0], [0.0, 0.0, 26.933]], "sites_fractional": [["W", 0.1775, 0.6788, 0.0589], ["S", 0.8428, 0.3453, 0.0003], ["S", 0.8416, 0.3449, 0.116], ["W", 0.3429, 0.0115, 0.0582], ["S", 0.0121, 0.6791, 0.0012], ["S", 0.0089, 0.6786, 0.1165], ["W", 0.177, 0.1791, 0.0584], ["S", 0.8436, 0.8451, 0.0], ["S", 0.8423, 0.8452, 0.1157], ["W", 0.3427, 0.5119, 0.0582], ["S", 0.0103, 0.1799, 0.001], ["S", 0.009, 0.178, 0.1161], ["W", 0.5095, 0.8452, 0.0581], ["S", 0.1762, 0.5124, 0.0003], ["S", 0.1768, 0.5118, 0.1167], ["W", 0.5089, 0.3448, 0.0581], ["S", 0.1759, 0.0121, 0.0003], ["S", 0.1764, 0.0122, 0.1161], ["W", 0.676, 0.6791, 0.0574], ["S", 0.3429, 0.3451, 0.0001], ["S", 0.3435, 0.3455, 0.1163], ["W", 0.8423, 0.0114, 0.0579], ["S", 0.5091, 0.6784, 0.9997], ["S", 0.5105, 0.679, 0.1158], ["W", 0.6756, 0.1776, 0.0581], ["S", 0.3425, 0.8448, 0.0002], ["S", 0.3444, 0.8466, 0.1166], ["W", 0.8432, 0.5121, 0.058], ["S", 0.5096, 0.1787, 0.0001], ["S", 0.5095, 0.1786, 0.1159], ["W", 0.01, 0.8452, 0.0582], ["S", 0.6754, 0.5108, 0.0003], ["S", 0.676, 0.514, 0.1149], ["W", 0.01, 0.3462, 0.0585], ["S", 0.6766, 0.0118, 0.9999], ["S", 0.6765, 0.0119, 0.116], ["O", 0.0214, 0.8056, 0.3187], ["O", 0.3244, 0.7601, 0.7356], ["O", 0.8148, 0.0109, 0.6874], ["O", 0.9453, 0.4727, 0.5157], ["Si", 0.0389, 0.8621, 0.4738], ["Si", 0.8553, 0.69, 0.3146], ["O", 0.1395, 0.5004, 0.6938], ["O", 0.3239, 0.4626, 0.5354], ["Si", 0.6528, 0.4928, 0.7769], ["O", 0.0213, 0.1921, 0.529], ["Si", 0.7517, 0.3692, 0.6518], ["O", 0.9713, 0.3342, 0.7506], ["Si", 0.138, 0.3795, 0.7376], ["Si", 0.3152, 0.4474, 0.5942], ["Si", 0.8305, 0.502, 0.4048], ["O", 0.7142, 0.4698, 0.4469], ["Zr", 0.0119, 0.0398, 0.7308], ["O", 0.0344, 0.6105, 0.7622], ["Si", 0.4748, 0.9017, 0.7271], ["O", 0.5313, 0.4921, 0.2681], ["O", 0.6623, 0.9295, 0.281], ["O", 0.584, 0.324, 0.7664], ["Zr", 0.4624, 0.1646, 0.3522], ["O", 0.9425, 0.0369, 0.8996], ["O", 0.6479, 0.3695, 0.2098], ["Zr", 0.4328, 0.501, 0.3279], ["O", 0.6281, 0.4087, 0.649], ["O", 0.1421, 0.2465, 0.7161], ["O", 0.097, 0.7198, 0.6694], ["O", 0.8943, 0.7985, 0.5931], ["Si", 0.4642, 0.2866, 0.6419], ["O", 0.6183, 0.6292, 0.8811], ["O", 0.2682, 0.7617, 0.5826], ["Si", 0.8885, 0.3131, 0.3391], ["O", 0.5983, 0.8677, 0.7437], ["O", 0.938, 0.0679, 0.4429], ["O", 0.6394, 0.679, 0.5633], ["Si", 0.4819, 0.1804, 0.5395], ["O", 0.1481, 0.3616, 0.6069], ["O", 0.401, 0.6135, 0.6158], ["O", 0.8617, 0.8146, 0.8441], ["Si", 0.6747, 0.8386, 0.3259], ["O", 0.7744, 0.7771, 0.3077], ["O", 0.8121, 0.6047, 0.3668], ["Zr", 0.6986, 0.0504, 0.6366], ["O", 0.364, 0.4176, 0.8688], ["O", 0.4945, 0.1929, 0.4228], ["O", 0.4709, 0.9038, 0.6661], ["O", 0.445, 0.3612, 0.3704], ["O", 0.9916, 0.5857, 0.4288], ["O", 0.1125, 0.5752, 0.8675], ["O", 0.4045, 0.1981, 0.6933], ["O", 0.1154, 0.026, 0.4919], ["O", 0.8706, 0.4653, 0.6918], ["Si", 0.4809, 0.5666, 0.8438], ["Si", 0.25, 0.8742, 0.5511], ["Zr", 0.2622, 0.7118, 0.6573], ["O", 0.9875, 0.0668, 0.8009], ["O", 0.1896, 0.297, 0.4578], ["O", 0.7533, 0.9472, 0.3722], ["Zr", 0.2494, 0.6629, 0.8128], ["Zr", 0.9565, 0.7241, 0.7215], ["Si", 0.0929, 0.9337, 0.3587], ["O", 0.1945, 0.5516, 0.4747], ["Si", 0.711, 0.8491, 0.7102], ["O", 0.5266, 0.7054, 0.3422], ["O", 0.0302, 0.9127, 0.6737], ["O", 0.5921, 0.3081, 0.3019], ["Si", 0.6435, 0.436, 0.264], ["Si", 0.5741, 0.7335, 0.6065], ["O", 0.8406, 0.4077, 0.6013], ["O", 0.0557, 0.0855, 0.609], ["O", 0.129, 0.775, 0.5004], ["O", 0.2642, 0.855, 0.8208], ["O", 0.501, 0.051, 0.7479], ["O", 0.235, 0.4781, 0.7804], ["O", 0.8811, 0.7757, 0.4972], ["O", 0.2304, 0.414, 0.3131], ["O", 0.2558, 0.0292, 0.3488], ["O", 0.4248, 0.5168, 0.4462], ["O", 0.7534, 0.5822, 0.732], ["Si", 0.2102, 0.9615, 0.8085], ["O", 0.5318, 0.5335, 0.7898], ["Si", 0.9946, 0.479, 0.726], ["O", 0.8037, 0.5717, 0.2714], ["O", 0.5324, 0.0403, 0.3277], ["O", 0.8592, 0.6393, 0.9123], ["O", 0.3898, 0.0079, 0.5276], ["Si", 0.9806, 0.9778, 0.8505], ["Si", 0.0697, 0.1465, 0.4798], ["O", 0.0221, 0.0333, 0.3553], ["Si", 0.9125, 0.0676, 0.3835], ["Si", 0.0259, 0.2064, 0.5881], ["O", 0.9511, 0.2255, 0.3686], ["O", 0.83, 0.8343, 0.739], ["Si", 0.7932, 0.6999, 0.5486], ["Si", 0.7953, 0.4153, 0.5451], ["O", 0.1653, 0.9311, 0.5837], ["Si", 0.6412, 0.0666, 0.2834], ["O", 0.3267, 0.1162, 0.7864], ["O", 0.4548, 0.1794, 0.5991], ["O", 0.8742, 0.1777, 0.6041], ["O", 0.5922, 0.0834, 0.2281], ["Si", 0.0668, 0.5845, 0.4795], ["Zr", 0.5046, 0.3711, 0.4443], ["Si", 0.4574, 0.1739, 0.7478], ["O", 0.6574, 0.2609, 0.5323], ["O", 0.6785, 0.2051, 0.6648], ["O", 0.7909, 0.209, 0.2959], ["Si", 0.7734, 0.6566, 0.8663], ["O", 0.3831, 0.3667, 0.6226], ["O", 0.0539, 0.8607, 0.4151], ["O", 0.426, 0.6781, 0.839], ["O", 0.7546, 0.5384, 0.8257], ["O", 0.1352, 0.9903, 0.8555], ["O", 0.6089, 0.8872, 0.5892], ["O", 0.6387, 0.7452, 0.6628], ["O", 0.0888, 0.902, 0.7634], ["Si", 0.2836, 0.4625, 0.4773], ["O", 0.0127, 0.4606, 0.3184], ["Si", 0.0386, 0.931, 0.6139], ["O", 0.7583, 0.5401, 0.5454], ["O", 0.8048, 0.3574, 0.3791], ["O", 0.4297, 0.2728, 0.5105], ["H", 0.7321, 0.4267, 0.1911], ["H", 0.6083, 0.1768, 0.2205], ["H", 0.1622, 0.3201, 0.3235], ["H", 0.1021, 0.4662, 0.3105], ["H", 0.9324, 0.6198, 0.902], ["H", 0.083, 0.4825, 0.8799], ["H", 0.3063, 0.347, 0.8449], ["H", 0.0124, 0.1255, 0.9133]]}, "structure_after_r2scan": {"lattice_angstrom": [[10.97, 0.0, 0.0], [-5.485, 9.5, 0.0], [0.0, 0.0, 26.933]], "sites_fractional": [["W", 0.2221, 0.6931, 0.0576], ["S", 0.888, 0.3596, 0.9989], ["S", 0.8881, 0.3596, 0.1157], ["W", 0.388, 0.0256, 0.0575], ["S", 0.056, 0.6932, 0.9994], ["S", 0.0551, 0.6928, 0.1158], ["W", 0.2221, 0.1931, 0.0577], ["S", 0.8878, 0.8593, 0.9994], ["S", 0.8881, 0.8597, 0.1159], ["W", 0.3883, 0.526, 0.0575], ["S", 0.0557, 0.1932, 0.9997], ["S", 0.0547, 0.1932, 0.1157], ["W", 0.5549, 0.8597, 0.0576], ["S", 0.2218, 0.5264, 0.999], ["S", 0.2216, 0.5261, 0.1157], ["W", 0.5539, 0.3585, 0.058], ["S", 0.2213, 0.0261, 0.9993], ["S", 0.2214, 0.0259, 0.1159], ["W", 0.7212, 0.6934, 0.0575], ["S", 0.3887, 0.3593, 0.9993], ["S", 0.3878, 0.3596, 0.1161], ["W", 0.8878, 0.0259, 0.0576], ["S", 0.5547, 0.6931, 0.9992], ["S", 0.5545, 0.6929, 0.1159], ["W", 0.7215, 0.1925, 0.0574], ["S", 0.3884, 0.8595, 0.9992], ["S", 0.3883, 0.8595, 0.116], ["W", 0.8887, 0.5263, 0.0572], ["S", 0.5544, 0.1926, 0.9993], ["S", 0.5548, 0.1916, 0.1157], ["W", 0.0546, 0.8594, 0.0576], ["S", 0.719, 0.5244, 0.0001], ["S", 0.7232, 0.5274, 0.1151], ["W", 0.0548, 0.3601, 0.0574], ["S", 0.7214, 0.0258, 0.9991], ["S", 0.7215, 0.0263, 0.1159], ["O", 0.9976, 0.7918, 0.319], ["O", 0.3177, 0.7585, 0.7345], ["O", 0.8068, 0.0082, 0.6853], ["O", 0.9326, 0.4657, 0.5149], ["Si", 0.0275, 0.8545, 0.4727], ["Si", 0.8299, 0.6783, 0.3168], ["O", 0.1328, 0.4968, 0.6933], ["O", 0.3269, 0.4661, 0.5304], ["Si", 0.6461, 0.4928, 0.777], ["O", 0.0088, 0.1822, 0.5279], ["Si", 0.7437, 0.3644, 0.6514], ["O", 0.9638, 0.3298, 0.7493], ["Si", 0.1311, 0.376, 0.7373], ["Si", 0.3123, 0.4455, 0.5896], ["Si", 0.8125, 0.4917, 0.4055], ["O", 0.6993, 0.4552, 0.4495], ["Zr", 0.0054, 0.0385, 0.7282], ["O", 0.028, 0.6067, 0.7617], ["Si", 0.4669, 0.9017, 0.7259], ["O", 0.5068, 0.4907, 0.2889], ["O", 0.6455, 0.9205, 0.282], ["O", 0.5744, 0.3236, 0.7662], ["Zr", 0.4446, 0.1497, 0.3541], ["O", 0.9244, 0.0406, 0.8943], ["O", 0.5832, 0.3764, 0.2128], ["Zr", 0.4104, 0.5028, 0.349], ["O", 0.6202, 0.4041, 0.6481], ["O", 0.1369, 0.2456, 0.714], ["O", 0.089, 0.7133, 0.6691], ["O", 0.884, 0.7961, 0.5923], ["Si", 0.4559, 0.2828, 0.6411], ["O", 0.6134, 0.6316, 0.8799], ["O", 0.2557, 0.7512, 0.5817], ["Si", 0.8712, 0.3051, 0.3393], ["O", 0.5915, 0.8684, 0.7419], ["O", 0.9293, 0.0613, 0.4422], ["O", 0.6306, 0.677, 0.5613], ["Si", 0.4692, 0.1692, 0.5408], ["O", 0.1449, 0.3602, 0.602], ["O", 0.3938, 0.6094, 0.6128], ["O", 0.8499, 0.8152, 0.8389], ["Si", 0.6571, 0.8349, 0.3288], ["O", 0.7538, 0.7697, 0.3115], ["O", 0.7899, 0.5967, 0.3701], ["Zr", 0.6908, 0.0479, 0.6348], ["O", 0.356, 0.4286, 0.868], ["O", 0.4824, 0.175, 0.4264], ["O", 0.4622, 0.902, 0.6648], ["O", 0.424, 0.3352, 0.3758], ["O", 0.9755, 0.5764, 0.428], ["O", 0.1129, 0.5757, 0.8685], ["O", 0.3945, 0.1991, 0.6932], ["O", 0.1057, 0.0181, 0.4913], ["O", 0.8639, 0.4613, 0.6908], ["Si", 0.4772, 0.5737, 0.8426], ["Si", 0.2387, 0.8642, 0.5502], ["Zr", 0.2544, 0.7066, 0.657], ["O", 0.9781, 0.0661, 0.7971], ["O", 0.1821, 0.2888, 0.4577], ["O", 0.7413, 0.9487, 0.3731], ["Zr", 0.2416, 0.663, 0.8126], ["Zr", 0.9497, 0.7217, 0.7213], ["Si", 0.0746, 0.9226, 0.3575], ["O", 0.1794, 0.542, 0.473], ["Si", 0.7024, 0.8467, 0.7086], ["O", 0.5109, 0.7112, 0.3504], ["O", 0.0248, 0.9072, 0.6722], ["O", 0.5665, 0.2901, 0.3025], ["Si", 0.606, 0.4282, 0.2703], ["Si", 0.5653, 0.7317, 0.6044], ["O", 0.8304, 0.4003, 0.6005], ["O", 0.0514, 0.0833, 0.6085], ["O", 0.1174, 0.7664, 0.4993], ["O", 0.2542, 0.8547, 0.8193], ["O", 0.4908, 0.0505, 0.7463], ["O", 0.226, 0.4744, 0.7805], ["O", 0.8706, 0.7675, 0.4965], ["O", 0.2149, 0.4228, 0.3264], ["O", 0.2388, 0.014, 0.3484], ["O", 0.4036, 0.5114, 0.4363], ["O", 0.7473, 0.5784, 0.7314], ["Si", 0.1989, 0.9606, 0.8079], ["O", 0.5286, 0.5389, 0.7888], ["Si", 0.9873, 0.4751, 0.7254], ["O", 0.7721, 0.5565, 0.2751], ["O", 0.5183, 0.029, 0.3307], ["O", 0.8641, 0.6577, 0.91], ["O", 0.3803, 0.9978, 0.5279], ["Si", 0.9673, 0.9783, 0.848], ["Si", 0.0601, 0.1384, 0.4791], ["O", 0.0087, 0.0267, 0.3543], ["Si", 0.9021, 0.0648, 0.383], ["Si", 0.0198, 0.2027, 0.5867], ["O", 0.939, 0.2228, 0.3693], ["O", 0.8225, 0.8315, 0.7361], ["Si", 0.7836, 0.695, 0.5481], ["Si", 0.7831, 0.4087, 0.5446], ["O", 0.1543, 0.9227, 0.5821], ["Si", 0.6236, 0.0568, 0.2847], ["O", 0.3158, 0.1143, 0.7856], ["O", 0.4456, 0.1689, 0.6006], ["O", 0.8698, 0.1761, 0.6042], ["O", 0.5681, 0.0707, 0.2306], ["Si", 0.0528, 0.5766, 0.4781], ["Zr", 0.4886, 0.3478, 0.4464], ["Si", 0.4474, 0.1738, 0.7476], ["O", 0.6443, 0.2542, 0.5323], ["O", 0.6715, 0.2008, 0.6652], ["O", 0.7736, 0.1992, 0.2967], ["Si", 0.7691, 0.6609, 0.8649], ["O", 0.3786, 0.3634, 0.6183], ["O", 0.0392, 0.852, 0.4143], ["O", 0.4237, 0.6864, 0.8353], ["O", 0.7484, 0.5385, 0.8255], ["O", 0.1209, 0.9888, 0.854], ["O", 0.5987, 0.885, 0.5872], ["O", 0.6288, 0.7436, 0.6608], ["O", 0.0801, 0.9002, 0.762], ["Si", 0.272, 0.4574, 0.4733], ["O", 0.9923, 0.454, 0.3183], ["Si", 0.0305, 0.9267, 0.6128], ["O", 0.7477, 0.5347, 0.5468], ["O", 0.7847, 0.3475, 0.379], ["O", 0.4094, 0.2577, 0.5135], ["H", 0.6572, 0.4377, 0.1904], ["H", 0.5697, 0.1579, 0.2238], ["H", 0.1559, 0.323, 0.3213], ["H", 0.0862, 0.4649, 0.3156], ["H", 0.9382, 0.6377, 0.9017], ["H", 0.1143, 0.5191, 0.8958], ["H", 0.2727, 0.3796, 0.8478], ["H", 0.9913, 0.1034, 0.9183]]}, "definitions": "The barrier for holes is the channel's valence edge less the insulator's, and that for electrons is the insulator's conduction edge less the channel's. By our own rule, the glass's valence edge passes over one filled level for every 20 anions, which in oxides usually puts it 0.2 to 0.7 eV under the highest, and with nitrogen can put it further. Its conduction edge passes over up to as many empty levels that are spread over fewer than ten atoms.", "run_times": ["r²SCAN and HSE06 on the channel in our DFT code, 2 runs (3 to 12 atoms): 22 to 28 s each on 16 vCPUs (AMD EPYC, Intel Xeon).", "melt, quench and vibrations of the glass with PET-MAD, 6 runs (105 atoms): 2,096 to 2,919 s each on 4 vCPUs (AMD EPYC).", "r²SCAN relaxation of the glass in our DFT code, 6 runs (105 atoms): 147 to 298 s each on 16 vCPUs (AMD EPYC, Intel Xeon).", "levels of the glass in our DFT code, once with HSE06 and twice with dielectric-dependent PBE0, 6 runs (105 atoms): 172 to 448 s each on 16 vCPUs (AMD EPYC, Intel Xeon).", "melt and quench of the film with PET-MAD, 16 runs (132 atoms): 1,744 to 2,681 s each on 4 vCPUs (AMD EPYC).", "relaxation of the sheet on the film with PET-MAD and D3, 16 runs (168 atoms): 298 to 774 s each on 4 vCPUs (AMD EPYC, Intel Xeon).", "r²SCAN+rVV10 relaxation of the stack in our DFT code, 16 runs (168 atoms): 59 to 331 s each on 16 vCPUs (AMD EPYC, Intel Xeon)."]}